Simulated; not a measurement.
{"formula": "Mg5Au2", "space_group": "Ibam", "property": "optical response and colour of a metal", "method": {"name": "r²SCAN", "program": "dft", "known_error": "In our tests on 21 metals, its reflectance near 633 nm missed the measured one by 4 percentage points in the median, but by 19 to 28 in copper, TiN and AuAl₂, and in an earlier test by 38 in VN."}, "notes": ["The spectrum is that of independent particles, without local fields or spin–orbit coupling. The free electrons' damping isn't calculated, but taken as 0.1 eV. The transitions between bands are smeared by 0.1 eV, and their lifetimes, which would smooth peaks and dips, are left out.", "A reflectance is a flat surface's at normal incidence, and the colour is that of its mirror reflection in daylight. They and ε are means over polarisations. The film is free-standing and has that mean ε, and the sunlight is AM1.5G. The sphere is far smaller than the wavelength, and a value for a range is a mean over photon energy. The dip is the lowest clear local minimum from 390 to 750 nm, and its place is only rough.", "r²SCAN puts the filled d bands of Au too high, so any transitions from them begin too low, in a true metal by some tenths of an eV.", "The lowest plasmon is taken as the first energy at which ε₁ rises through zero with an ε₂ under 2, or under 5 if that zero is sharp. The strongest peak of energy loss can lie far higher. Over 8 eV ε₁ often grazes zero, so the plasmon can be many eV wide, and another zero could have counted. Its energy hasn't been tested against measurement."], "values": {"unscreened_plasma_energy_of_free_electrons_eV": 6.63, "least_unscreened_plasma_energy_over_polarisations_eV": 6.37, "polarisation_of_plasmon_and_onset": "none, as they are those of the mean ε", "lowest_plasmon_eV": 9.8, "interband_onset_eV": null, "reflectance_percent": {"450 nm": 77, "550 nm": 78, "633 nm": 74, "650 nm": 73}, "permittivity_at_633_nm": {"ε1": -18, "ε2": 20}, "dip_in_reflectance": {"wavelength_nm": 700, "reflectance_percent": 72}, "interband_ε2": {"0.5 eV": 65, "0.75 eV": 37, "1 eV": 24, "1.25 eV": 21, "1.5 eV": 19, "2 eV": 18, "3 eV": 5.5, "5 eV": 2.5}, "plasmonic_quality_−ε1/ε2_at_633_nm": 0.93, "colour_CIELAB": {"L*": 90, "a*": -2, "b*": 0, "C*": 2}, "sunlight_absorbed_by_an_opaque_piece_percent": 20, "daylight_through_a_10_nm_film_percent": 23, "width_of_hyperbolic_range_eV": 0.0, "absorption_of_a_small_sphere_in_water_um2_per_um3": {"400 to 700 nm": 13, "700 to 1350 nm": 3.2}, "mean_interband_ε2_from_800_to_2500_nm": 30}, "structure": {"cell": {"a": 6.917, "b": 13.287, "c": 5.922}, "sites": [["Mg", "4a", 0, 0, 0.25], ["Mg", "8g", 0, 0.2337, 0.25], ["Mg", "8j", 0.1535, 0.4168, 0], ["Au", "8j", 0.2358, 0.623, 0]], "relaxed_in": "r²SCAN", "starting_structure": "a calculated one from the Alexandria database"}, "ground_state": {"method": "r²SCAN", "program": "dft", "energy_above_hull_meV_per_atom": 14, "magnetic_order": "none"}, "notes_on_the_results": {"notes": ["The free electrons' plasma energy is 6.63 eV (6.9 along a, 6.4 along b and 6.7 along c). With the transitions between bands, the lowest plasmon lies at 9.80 eV, where the mean ε₁ rises through zero and ε₂, with the free electrons' part, is 1.1.", "Up to 8 eV, the mean ε₂ of the transitions between bands has a local peak of 2.8 at 5.3 eV. It is already over 1 at 0.3 eV, the lowest energy that is looked at, so no onset is given. A clear window, in which it stays under 1 just above the plasmon, is looked for only where the plasmon lies under 5 eV.", "At 633 nm, depending on the polarisation, it reflects 72% along a, 75% along b and 75% along c, a contrast of 3 points.", "Between 0.5 and 5 eV, a small sphere of it in water absorbs with its most prominent peak at 4.70 eV, where its cross-section for each volume is 215 μm² per μm³ and ε is −3.2 + 2.1i. The sphere's plasmon needs ε₁ near −3.5 and a small ε₂."]}, "run_times": {"this_property": ["r²SCAN single point with independent-particle optics (14 atoms, 240 k-points, 120-point k-mesh for the optics, 169 bands, k·p interpolation between the k-points): 1.8 min on 4 vCPUs (AMD EPYC)."]}}